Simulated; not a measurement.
{"formula": "Ca2MgPd3Ga4", "space_group": "P-4m2", "property": "relaxed structure and formation energy", "method": {"name": "r²SCAN", "program": "dft", "known_error": "On alloys and other crystals with few anions or none in our tests, it missed measured formation enthalpies by 0.05 eV per atom and volumes by 1.5% on average. Its competing phases and elements may have used any of our builds. Put on one zero, their energies agreed within 0.13 meV per atom in nine of ten, but about one magnetic run in fifty ended in another state."}, "notes": ["A learned potential took the relaxation's first steps, and DFT finished it. No distortion of lower symmetry was looked for, except any that an order of spins or orbitals brings, so the crystal may be unstable against one.", "The hull is built from a list of measured and predicted phases of these elements, in the same method. Most of those were relaxed by a learned potential and then loosely by DFT, which in a few left the potential's cell as it was.", "In our tests the cohesive energies of 22 transition metals missed by 0.4 eV per atom on average, and a compound carries its elements' errors in proportion.", "The states at the Fermi level are averaged over about 0.1 eV.", "A label such as Pd1 counts that element's sites, in the structure's order.", "Our list of phases has no other structure of this formula, so none was compared."], "structure": {"cell": {"a": 4.135, "c": 11.323}, "sites": [["Ca", "2g", 0, 0.5, 0.2607], ["Mg", "1a", 0, 0, 0], ["Pd", "1b", 0.5, 0.5, 0], ["Pd", "2g", 0, 0.5, 0.6307], ["Ga", "1c", 0.5, 0.5, 0.5], ["Ga", "1d", 0, 0, 0.5], ["Ga", "2g", 0, 0.5, 0.8514]], "relaxed_in": "r²SCAN", "before_relaxation": {"source": "a calculated one from the Alexandria database", "space_group": "P-4m2", "cell": {"a": 4.106, "c": 11.714}, "sites": [["Ca", "2g", 0, 0.5, 0.2604], ["Mg", "1a", 0, 0, 0], ["Pd", "1b", 0.5, 0.5, 0], ["Pd", "2g", 0, 0.5, 0.6345], ["Ga", "1c", 0.5, 0.5, 0.5], ["Ga", "1d", 0, 0, 0.5], ["Ga", "2g", 0, 0.5, 0.8505]]}}, "values": {"formation_energy_eV_per_atom": -0.644, "energy_above_hull_meV_per_atom": 67, "cohesive_energy_eV_per_atom": 3.6, "band_gap_eV": 0.0, "states_at_fermi_level_per_eV_per_atom": 0.52, "unenhanced_sommerfeld_coefficient_mJ_per_K2_per_mol_of_atoms": 1.21, "density_g_per_cm3": 6.03, "volume_Å3_per_atom": 19.35, "magnetic_order": "none", "dimensions_of_bonding": 3, "is_polar": false, "nearest_neighbours_Å": {"Pd–Ga": 2.5, "Mg–Ga": 2.67, "Ca–Pd": 3.17}, "neighbours": {"Ca": "6 Pd (4 at 3.17 and 2 at 3.60 Å), 8 Ga (4 at 3.19 and 4 at 3.41 Å) and 2 Mg at 3.60 Å", "Mg": "4 Ga at 2.67 Å, 4 Pd at 2.92 Å and 4 Ca at 3.60 Å", "Pd1": "4 Ga at 2.67 Å, 4 Mg at 2.92 Å and 4 Ca at 3.60 Å", "Pd2": "5 Ga (1 at 2.50 and 4 at 2.54 Å) and 4 Ca at 3.17 Å", "Ga1 and Ga2": "4 Pd at 2.54 Å, 4 Ga at 2.92 Å and 4 Ca at 3.41 Å [distorted cuboctahedron]", "Ga3": "3 Pd (1 at 2.50 and 2 at 2.67 Å), 2 Mg at 2.67 Å and 4 Ca at 3.19 Å"}, "lowest_mixture_of_other_formulas": [{"formula": "CaGa2", "space_group": "P6_3/mmc", "share_of_atoms": 0.4, "formation_energy_eV_per_atom": -0.601, "structure_is_from": "the Materials Project"}, {"formula": "CaPd3Ga2", "space_group": "Imma", "share_of_atoms": 0.4, "formation_energy_eV_per_atom": -0.818, "structure_is_from": "our own calculations"}, {"formula": "MgPd", "space_group": "Pm-3m", "share_of_atoms": 0.2, "formation_energy_eV_per_atom": -0.717, "structure_is_from": "the Materials Project"}], "energy_above_that_mixture_meV_per_atom": 67}, "notes_on_the_results": {"notes": ["The formation energy is relative to fcc Ca, hcp Mg, fcc Pd (ferromagnetic in r²SCAN, unlike the real metal; the moments lower that metal by about 10 meV per Pd atom) and α-Ga.", "No lower state came from starting with parallel or opposed spins."]}, "run_times": {"relaxation_and_ground_state": ["The learned potential PET-MAD, first guess at the structure, which DFT may not use (10 atoms): 15 s on 4 vCPUs (AMD EPYC).", "r²SCAN single point, 9 runs (10 atoms): from 9 s (216 k-points, light settings) to 51 s (196 k-points, spin-polarised, light settings) on 4 vCPUs (AMD EPYC), summing to 3.9 min.", "r²SCAN single point, 3 runs (20 atoms, spin-polarised, light settings): from 10 s (98 k-points) to 23 s (108 k-points) on 16 vCPUs (AMD EPYC), summing to 52 s.", "r²SCAN relaxation (10 atoms, 196 k-points, 4 steps): 41 s on 4 vCPUs (AMD EPYC).", "r²SCAN single point with band energies (10 atoms, 256 k-points, bands at 121 k-points): 23 s on 16 vCPUs (AMD EPYC).", "Together these used 39 vCPU-minutes."]}}